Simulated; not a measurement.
{"property": "the formation energy and dipole of a step, from a vicinal face", "crystal": "CoSi₂, in the fluorite structure", "terrace": "(111)", "step": "the A step (close-packed, with a square microfacet)", "vicinal_face": "(113)", "PBEsol_sizes_ang": {"terraces' width": 5.42, "step's period": 3.76, "step's height": 3.07}, "series": ["The A step (close-packed, with a square microfacet) on CoSi₂(111), by the terraces' width", "The A step (close-packed, with a square microfacet) between (111) terraces, on the (113) faces of fluorite crystals, by the crystal"], "method": "Plane-wave PAW DFT in VASP 6.6.1, in r²SCAN+rVV10, PBEsol, RPBE and LDA, with the datasets Si and Co (made for PBE), a cutoff of 400 eV and 0.3 eV of first-order Methfessel–Paxton smearing, from which the energies are extrapolated to none. In rVV10, b is 11.95. PBEsol relaxed the atoms, keeping their symmetry, until no force passed 0.009 eV/Å, with rough real-space projectors and 32 k-points in the whole zone. Each method's energy is a single point on that structure, stretched to the method's own bulk lattice, on 171 k-points in PBEsol and as dense a mesh in the others. Each slab's energy includes a small correction for the truncation of its Ewald sum. The runs have no spin. There is no spin–orbit, zero-point or thermal term. No reconstruction was tried, though some real faces and edges have one.", "definitions": "A vicinal face is a regular staircase of terraces and steps, each one layer high. The step's energy is the face's energy less that of its terraces, for each period or length of step, so it includes the steps' interaction at this spacing. The terraces' part is read from a straight line through the energies of relaxed flat slabs of 3 to 8 layers, whose single points have 867 k-points, at as many Co atoms for the area projected on the terrace. That fit, and the mean that gives the terrace's work function, weight the thicker slabs more. A layer is the three atomic planes Si–Co–Si, and the terrace ends in a whole one. The edge can end at different rows of atoms, and 3 such endings are given, from the lowest in PBEsol up. Each is the one that lacks fewest neighbours for its composition, of those in which each of the layer's planes ends in a whole row. Compositions that are off by 1.5 atoms or more in each period weren't tried, nor edges with a singly bonded atom. No edge with partly filled rows or swapped atoms was tried. An edge with more or less Si has an energy that depends on the chemical potentials. It's given midway between the limits that the pure elements set at 0 K, and at each limit, though other compounds may narrow that range. The dipole is the fall in the work function from the flat terrace's, times the face's area for each period of step and the vacuum's permittivity, and is positive with its positive end outward. Each slab was cut from the bulk crystal with a centre of inversion, so that its two faces are alike, and no atom is held. Lengths are in Å, and atoms are listed from the outermost in. Neighbours are those within 2.76 Å as cut. An atom's move and the mean change in its distances to them are from the slab as cut. Its d centre is the mean energy of its filled d states, relative to the Fermi level.", "known_errors": "This method missed our check against 13 measured step energies, some of which are free energies at high temperature. r²SCAN+rVV10's median error was 17% (PBEsol 11%, LDA 14%, RPBE 41%), within our mark of 20%, but only 61% of clearly different pairs came in the right order, where we asked for 80%. Its eight values on Cu, Ag, Pt and Pb were all within 20%, and two on TiN(100) within 31%. On Nb(110) it was five times the measured value, whose surface probably held oxygen. Its dipoles were 28% under the measured one on Cu(111), and 76% under on Pt(111). In PBEsol tests, steps' energies on Cu(111), Cu(100), Ru(0001), Mo(110) and Ir(111) stayed within ±1.5% in slabs 16 to 24 Å thick. Al's were up to 17% higher at 18 Å than at 24 Å with a denser k-mesh and wider smearing, and their dipoles were up to 3.5 times as large, or of the other sign. From 24 to 36 Å, four of Al's then stayed within ±3%, though their dipoles still moved by 10 to 28%. One on Ir(110) varied by ±9% from 18 to 30 Å, one on Pb(100) by ±10% from 18 to 24 Å, and one on Pb(111) by ±13% from 18 to 36 Å. On wide terraces of Cu and Ag, a k-mesh 1.7 times as dense each way moved them by 1 to 3%. Relaxing in each method moved those on Cu, Ru, Mo and TiN(100) by at most 0.5%. None of 13 steps found a lower structure when shaken in a cell twice as long.", "endings": [{"ending": "the first, in which the atom with fewest neighbours is Si, with 5, and each period has 1 more Si atom than the crystal and its terraces would have", "step_energy_meV_per_period": {"r²SCAN+rVV10": 923, "PBEsol": 889, "RPBE": 863, "LDA": 930}, "step_energy_meV_per_ang": {"r²SCAN+rVV10": 245.9, "PBEsol": 236.5, "RPBE": 226.7, "LDA": 248.7}, "agreement": "The methods agree on its sign, and their range is 7% of their mean.", "step_energy_at_the_Co-rich_limit_meV_per_period": {"r²SCAN+rVV10": 1247, "PBEsol": 1326, "RPBE": 1181, "LDA": 1391}, "step_energy_at_the_Si-rich_limit_meV_per_period": {"r²SCAN+rVV10": 599, "PBEsol": 451, "RPBE": 545, "LDA": 468}, "changes_in_PBEsol's_energy_per_period_in_numerical_checks": {"a slab about 13 Å thick in place of 18": "-8 meV (1%)", "a k-mesh about 1.25 times as coarse each way": "+2 meV (0%)", "the two flat slabs of the nearest thicknesses in place of the line through all": "+12 meV (1%)"}, "trial_with_spin": "In r²SCAN+rVV10, on the relaxation's k-mesh and begun with 1 μB on each transition-metal atom, the thinner slab kept no moment over 0.05 μB.", "vicinal_face's_surface_energy_J_per_m2": {"r²SCAN+rVV10": 2.335, "PBEsol": 2.132, "RPBE": 1.748, "LDA": 2.229}, "vicinal_face's_work_function_eV": {"r²SCAN+rVV10": 4.82, "PBEsol": 4.73, "RPBE": 4.63, "LDA": 4.85}, "step_dipole_debye_per_period": {"r²SCAN+rVV10": 0.294, "PBEsol": 0.252, "RPBE": 0.227, "LDA": 0.256}, "change_in_PBEsol's_dipole_on_the_thinner_slab": "+0.015 debye (6%)", "in_PBEsol": {"missing_neighbours_per_period_beyond_the_terraces'": 2.67, "fall_in_the_step's_energy_by_relaxation_meV_per_period": 66, "slab": {"face": "(113)", "atoms": {"Si": 20, "Co": 9}, "thickness_in_the_terrace's_layers": 5.4, "cell_ang": [[3.757, 0.0, 0.0], [1.879, 6.231, 0.0], [0.0, 0.0, 27.2]], "upper_face's_atoms_that_lack_neighbours": ["Si at 3.76 5.74 21.04; 5 neighbours; moved by +0.00 +0.08 -0.17; bonds -3.5%", "Si at 3.76 1.10 20.33; 7 neighbours; moved by +0.00 -0.04 -0.07; bonds -2.1%", "Co at 1.88 5.07 20.04; 7 neighbours; moved by +0.00 -0.02 +0.03; bonds -0.9%; d centre -2.38 eV", "Si at 1.88 2.85 19.66; 8 neighbours; moved by +0.00 +0.02 +0.05; bonds +0.3%"]}}}, {"ending": "the second, in which the atom with fewest neighbours is Si, with 5, and each period has no excess of either element", "step_energy_meV_per_period": {"r²SCAN+rVV10": 1235, "PBEsol": 1224, "RPBE": 1002, "LDA": 1289}, "step_energy_meV_per_ang": {"r²SCAN+rVV10": 329.0, "PBEsol": 325.8, "RPBE": 263.0, "LDA": 344.8}, "agreement": "The methods agree on its sign, and their range is 24% of their mean.", "changes_in_PBEsol's_energy_per_period_in_numerical_checks": {"a slab about 13 Å thick in place of 18": "+3 meV (0%)", "a k-mesh about 1.25 times as coarse each way": "+0 meV (0%)", "the two flat slabs of the nearest thicknesses in place of the line through all": "-16 meV (1%)"}, "trial_with_spin": "In r²SCAN+rVV10, on the relaxation's k-mesh and begun with 1 μB on each transition-metal atom, the thinner slab kept no moment over 0.05 μB.", "vicinal_face's_surface_energy_J_per_m2": {"r²SCAN+rVV10": 2.549, "PBEsol": 2.362, "RPBE": 1.841, "LDA": 2.477}, "vicinal_face's_work_function_eV": {"r²SCAN+rVV10": 5.03, "PBEsol": 4.96, "RPBE": 4.77, "LDA": 5.14}, "step_dipole_debye_per_period": {"r²SCAN+rVV10": 0.162, "PBEsol": 0.108, "RPBE": 0.139, "LDA": 0.079}, "change_in_PBEsol's_dipole_on_the_thinner_slab": "+0.024 debye (23%)", "in_PBEsol": {"missing_neighbours_per_period_beyond_the_terraces'": 2.67, "fall_in_the_step's_energy_by_relaxation_meV_per_period": 19, "slab": {"face": "(113)", "atoms": {"Si": 20, "Co": 10}, "thickness_in_the_terrace's_layers": 6.0, "cell_ang": [[3.757, 0.0, 0.0], [1.879, 6.231, 0.0], [0.0, 0.0, 27.2]], "upper_face's_atoms_that_lack_neighbours": ["Si at 2.82 2.47 21.10; 5 neighbours; moved by +0.00 -0.08 -0.11; bonds -2.4%", "Co at 2.82 0.23 20.80; 5 neighbours; moved by +0.00 -0.05 -0.01; bonds -1.0%; d centre -1.73 eV", "Si at 4.70 4.18 20.46; 8 neighbours; moved by +0.00 -0.07 +0.05; bonds +0.5%", "Si at 2.82 5.95 19.64; 9 neighbours; moved by +0.00 +0.00 +0.03; bonds +0.1%"]}}}, {"ending": "the third, in which the atom with fewest neighbours is Co, with 4, and each period has 1 fewer Si atom than the crystal and its terraces would have", "step_energy_meV_per_period": {"r²SCAN+rVV10": 1602, "PBEsol": 1562, "RPBE": 1170, "LDA": 1659}, "step_energy_meV_per_ang": {"r²SCAN+rVV10": 426.9, "PBEsol": 415.6, "RPBE": 307.2, "LDA": 443.9}, "agreement": "The methods agree on its sign, and their range is 33% of their mean.", "step_energy_at_the_Co-rich_limit_meV_per_period": {"r²SCAN+rVV10": 1278, "PBEsol": 1124, "RPBE": 852, "LDA": 1198}, "step_energy_at_the_Si-rich_limit_meV_per_period": {"r²SCAN+rVV10": 1926, "PBEsol": 1999, "RPBE": 1488, "LDA": 2121}, "changes_in_PBEsol's_energy_per_period_in_numerical_checks": {"a slab about 13 Å thick in place of 18": "-10 meV (1%)", "a k-mesh about 1.25 times as coarse each way": "+2 meV (0%)", "the two flat slabs of the nearest thicknesses in place of the line through all": "-16 meV (1%)"}, "trial_with_spin": "In r²SCAN+rVV10, on the relaxation's k-mesh and begun with 1 μB on each transition-metal atom, the thinner slab kept no moment over 0.05 μB.", "vicinal_face's_surface_energy_J_per_m2": {"r²SCAN+rVV10": 2.801, "PBEsol": 2.593, "RPBE": 1.953, "LDA": 2.733}, "vicinal_face's_work_function_eV": {"r²SCAN+rVV10": 4.18, "PBEsol": 4.17, "RPBE": 3.97, "LDA": 4.39}, "step_dipole_debye_per_period": {"r²SCAN+rVV10": 0.689, "PBEsol": 0.599, "RPBE": 0.651, "LDA": 0.543}, "change_in_PBEsol's_dipole_on_the_thinner_slab": "+0.017 debye (3%)", "in_PBEsol": {"missing_neighbours_per_period_beyond_the_terraces'": 2.67, "fall_in_the_step's_energy_by_relaxation_meV_per_period": 135, "slab": {"face": "(113)", "atoms": {"Co": 10, "Si": 18}, "thickness_in_the_terrace's_layers": 6.0, "cell_ang": [[3.757, 0.0, 0.0], [1.879, 6.231, 0.0], [0.0, 0.0, 26.4]], "upper_face's_atoms_that_lack_neighbours": ["Co at 2.82 0.34 20.28; 4 neighbours; moved by +0.00 +0.06 -0.13; bonds -2.9%; d centre -1.56 eV", "Si at 4.70 4.39 19.84; 6 neighbours; moved by +0.00 +0.15 -0.17; bonds -3.3%", "Si at 2.82 5.99 19.19; 9 neighbours; moved by +0.00 +0.04 -0.01; bonds -1.3%", "Co at 2.82 3.67 18.86; 7 neighbours; moved by +0.00 -0.01 +0.05; bonds -0.3%; d centre -2.23 eV", "Si at 2.82 1.45 18.36; 9 neighbours; moved by +0.00 +0.04 -0.04; bonds -0.9%"]}}}], "terrace's_surface_energy_J_per_m2": {"r²SCAN+rVV10": 1.955, "PBEsol": 1.751, "RPBE": 1.348, "LDA": 1.822}, "terrace's_work_function_eV": {"r²SCAN+rVV10": 5.29, "PBEsol": 5.13, "RPBE": 4.99, "LDA": 5.27}, "crystal's_formation_energy_eV_per_formula_unit": {"r²SCAN+rVV10": -1.3, "PBEsol": -1.75, "RPBE": -1.27, "LDA": -1.85}, "bulk_lattices_ang": {"r²SCAN+rVV10": {"a": 5.307}, "PBEsol": {"a": 5.313}, "RPBE": {"a": 5.385}, "LDA": {"a": 5.287}}, "run_times": ["r²SCAN+rVV10 fit of a bulk lattice, in VASP, 3 runs (2 to 3 atoms): 133 to 2,502 s each on 16 vCPUs (AMD EPYC, Intel Xeon).", "PBEsol fit of a bulk lattice, in VASP, 3 runs (2 to 3 atoms): 43 to 775 s each on 16 vCPUs (AMD EPYC).", "RPBE fit of a bulk lattice, in VASP, 3 runs (2 to 3 atoms): 58 to 839 s each on 16 vCPUs (AMD EPYC).", "LDA fit of a bulk lattice, in VASP, 3 runs (2 to 3 atoms): 46 to 757 s each on 16 vCPUs (AMD EPYC).", "PBEsol relaxation of a slab, in VASP, 12 runs (9 to 30 atoms): 120 to 1,016 s each on 16 vCPUs (AMD EPYC, Intel Xeon).", "r²SCAN+rVV10 single point of a slab, in VASP, 13 runs (9 to 30 atoms): 230 to 1,625 s each on 16 vCPUs (AMD EPYC, Intel Xeon).", "PBEsol single point of a slab, in VASP, 15 runs (9 to 30 atoms): 120 to 810 s each on 16 vCPUs (AMD EPYC, Intel Xeon).", "RPBE single point of a slab, in VASP, 9 runs (9 to 30 atoms): 90 to 745 s each on 16 vCPUs (AMD EPYC, Intel Xeon).", "LDA single point of a slab, in VASP, 9 runs (9 to 30 atoms): 70 to 670 s each on 16 vCPUs (AMD EPYC, Intel Xeon)."]}